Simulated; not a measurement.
{"formula": "Zr2BrCl3", "space_group": "P-6m2", "property": "electric field gradients and quadrupole couplings", "method": {"name": "r²SCAN+rVV10", "program": "dft", "known_error": "In our tests on 74 crystals, 83 quadrupole couplings of various elements lay typically 10% from the measured ones, and within 25% four times in five, though small ones can be far off."}, "notes": ["The gradients are for atoms at rest. Vzz is the tensor's principal value of largest size. A coupling is the size of eQVzz/h, for the isotope's tabulated quadrupole moment Q (Stone, IAEA, INDC(NDS)-0833, 2021). A site's number counts its element's sites in the structure's order."], "caution": "The crystal's structure or ground state is in some doubt; see the notes after the results.", "structure": {"cell": {"a": 3.426, "c": 26.33}, "sites": [["Zr", "1a", 0, 0, 0], ["Zr", "1b", 0, 0, 0.5], ["Zr", "2h", "1/3", "2/3", 0.2445], ["Br", "2h", "1/3", "2/3", 0.4288], ["Cl", "2g", 0, 0, 0.1801], ["Cl", "2g", 0, 0, 0.309], ["Cl", "2h", "1/3", "2/3", 0.0645]], "relaxed_in": "r²SCAN+rVV10", "starting_structure": "a calculated one from the Alexandria database"}, "values": {"sites": {"Zr1": {"Vzz_1e21_V_per_m2": 2.56, "asymmetry": 0.0, "isotope": "91Zr", "quadrupole_coupling_size_MHz": 10.9, "highest_NQR_line_MHz": 3.27}, "Zr2": {"Vzz_1e21_V_per_m2": 1.57, "asymmetry": 0.0, "isotope": "91Zr", "quadrupole_coupling_size_MHz": 6.69, "highest_NQR_line_MHz": 2.01}, "Zr3": {"Vzz_1e21_V_per_m2": 2.57, "asymmetry": 0.0, "isotope": "91Zr", "quadrupole_coupling_size_MHz": 10.9, "highest_NQR_line_MHz": 3.28}, "Br": {"Vzz_1e21_V_per_m2": 6.49, "asymmetry": 0.0, "isotope": "79Br", "quadrupole_coupling_size_MHz": 48.4, "highest_NQR_line_MHz": 24.2}, "Cl1": {"Vzz_1e21_V_per_m2": 0.096, "asymmetry": 0.0, "Vzz_axis": "along c", "isotope": "35Cl", "quadrupole_coupling_size_MHz": 0.189, "highest_NQR_line_MHz": 0.095}, "Cl2": {"Vzz_1e21_V_per_m2": 0.131, "asymmetry": 0.0, "Vzz_axis": "along c", "isotope": "35Cl", "quadrupole_coupling_size_MHz": 0.258, "highest_NQR_line_MHz": 0.129}, "Cl3": {"Vzz_1e21_V_per_m2": 0.096, "asymmetry": 0.0, "Vzz_axis": "along c", "isotope": "35Cl", "quadrupole_coupling_size_MHz": 0.189, "highest_NQR_line_MHz": 0.095}}}, "ground_state": {"method": "r²SCAN+rVV10", "program": "dft", "energy_above_hull_meV_per_atom": 8, "magnetic_order": "none"}, "notes_on_the_results": {"notes": ["By Löwdin's projections, Cl1's p orbital along the axis of Vzz holds 1.79 electrons, and the two across it 1.77 each on average; Cl2's p orbital along the axis of Vzz holds 1.79 electrons, and the two across it 1.77 each on average; Cl3's p orbital along the axis of Vzz holds 1.79 electrons, and the two across it 1.77 each on average. These counts move charge from anions to cations, so they compare only between sites with like neighbours, and to about 0.03 electron. In our tests an imbalance of under 0.2 electron followed the gradient poorly.", "The remaining notes are on the crystal's structure and ground state.", "The crystal's relaxation began in space group P3m1 with 12 atoms in the primitive cell, and ended within 0.03 Å of the higher symmetry of space group P-6m2.", "At its size, the gap in r²SCAN+rVV10 is typically 20 to 40% too narrow, by our tests, and can be under half the real one."]}, "run_times": {"this_property": ["r²SCAN+rVV10 single point with electric field gradients (12 atoms, 225 k-points): 46 s on 4 vCPUs (Intel Xeon).", "r²SCAN+rVV10 single point (12 atoms, 225 k-points): 73 s on 4 vCPUs (Intel Xeon).", "Together these used 7.9 vCPU-minutes."]}}